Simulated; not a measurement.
{"formula": "ZrP2S6", "space_group": "P4_2/m", "property": "point defect", "of": {"defect": "S vacancy", "site": ["S", "4j", 0.1807, 0.8405, 0]}, "method": {"name": "DD-RSH-CAM supercell at one k-point, with the atoms held where r²SCAN left them after a search in PBEsol, and corrected for its size", "program": "VASP 6.6.1, with our DFT code for the band gap and the permittivities, and pydefect 0.10.1 for the correction", "known_error": "Seven anion vacancies' levels were 0.2 eV from measured ones on average."}, "notes": ["Charges from +2 to −2 were calculated, in a supercell of 54 atoms whose images lie 9.6 Å apart. There, at one mean-value k-point, away from Γ, VASP relaxed eleven defect structures with PBEsol, and then, with r²SCAN, the best at each charge that the defect held. A relaxation stops, often at its first step in the second functional, once it is predicted to gain under 4 meV more in the first or 8 meV in the second, and that gain is counted. One that runs out of steps may have up to 50 meV left. The size correction (after Kumagai and Oba) uses a static permittivity of 7.3 to 11.9 by axis. Of two sites it is on the one that is lowest at a charge of 0, by 0.19 eV in PBEsol. Its other charges were started only there, and on another site its levels may differ.", "The remaining notes are on the crystal's structure and ground state.", "The gap in r²SCAN is typically 20 to 30% too narrow, by our tests."], "caution": "Some of these results are doubtful; see the notes after them.", "values": {"host_band_gap_eV": 3.03, "stable_charges": [2, 1, 0], "transition_levels": [{"charges": "+2/+1", "above_valence_band_eV": 0.21, "below_conduction_band_eV": 2.83}, {"charges": "+1/0", "above_valence_band_eV": 0.69, "below_conduction_band_eV": 2.35}]}, "structure": {"cell": {"a": 6.8, "c": 9.548}, "sites": [["Zr", "2e", 0, 0, 0.25], ["P", "4j", 0.0554, 0.3431, 0], ["S", "4j", 0.1807, 0.8405, 0], ["S", "8k", 0.207, 0.3066, 0.1791]], "relaxed_in": "r²SCAN", "starting_structure": "a calculated one from the Materials Project"}, "ground_state": {"method": "r²SCAN", "program": "our DFT code", "energy_above_hull_meV_per_atom": 0, "magnetic_order": "none"}, "notes_on_the_results": {"notes": ["From another starting structure this defect rearranged the whole cell, so a lower form exists, its energies are upper limits, and its levels may be wrong.", "VASP then ran DD-RSH-CAM on five of the defect's structures and on the perfect cell, with the atoms held. Those are the states that were stable in r²SCAN or might become so, and the hybrid hasn't tested any other charge. The valence-band top is the perfect cell's highest level, moved by r²SCAN's step from its k-point to the true top, and the gap of 3.0 eV is DD-RSH-CAM's by our DFT code. DD-RSH-CAM's share of exact exchange falls from 100% at short range to 18% at long range, which is the inverse of the crystal's electronic permittivity, and is half way between at 0.4 Å. Where a band edge is made of d levels whose shell isn't full, DD-RSH-CAM's gap can be far too wide: by 1 to 3 eV in the monoxides from MnO to NiO (Liu et al., 2020, J. Phys.: Condens. Matter 32, 015502). In our tests it is 0.7 eV too wide in TiO₂, whose shell is empty, and in LiCoO₂, whose cobalt has no moment, it is 6.5 eV where HSE06 gives 4.2.", "As the Fermi level rises through the gap, the defect's charge goes from +2 to +1, then 0. (+2/+1) lies 0.21 eV above the valence-band top and 2.83 eV below the conduction-band bottom. (+1/0) lies 0.69 eV above the valence-band top and 2.35 eV below the conduction-band bottom. No negative state was found to be stable in the gap (though the crossing (0/−1) lies only 0.01 eV inside the conduction band).", "Counting from the valence-band top, the study from r²SCAN's energies, in HSE06's gap of 2.5 eV, has (+1/0) at 0.40 eV. That puts (+1/0) 2.10 eV below HSE06's conduction-band bottom.", "At a charge of 0, its nearest P (at first 2.03 Å away) moves about 0.4 Å inwards. At a charge of +1, with one unpaired electron and 78% of the atoms' spin on one P and two S, its nearest P (at first 2.03 Å away) moves about 0.1 Å inwards. At a charge of +2, its nearest P (at first 2.03 Å away) moves about 0.35 Å outwards.", "That near the valence-band top, and at so high a charge, (+2/+1) may not lie in the gap at all, given the error of the correction for the cell's size.", "Another form of this crystal is 1 meV per atom lower, so this one may be unstable to a distortion that this supercell can't hold.", "The remark that a lower form exists rests on a run at a charge of −4, beyond the charges that were calculated here. So a further charge may be stable, but that doesn't show a lower form at any of these."]}, "run_times": {"this_property": ["Our DFT code, r²SCAN DFPT permittivity and Born charges with their ground state (18 atoms, 36 k-points, further k-points of its own for the field's response): 35 s on 16 vCPUs (AMD EPYC).", "Our DFT code, RPA@r²SCAN dielectric matrix at one q-point with its ground state (18 atoms, 2 k-points, 1,842 empty bands, 150 eV screening cutoff): 78 s on 16 vCPUs (AMD EPYC).", "Our DFT code, DD-RSH-CAM single point (18 atoms, 32 k-points): 96 s on 16 vCPUs (AMD EPYC).", "Our DFT code, DD-RSH-CAM's screened stand-in single point with band energies (18 atoms, 32 k-points, bands at 2 k-points): 2.2 min on 16 vCPUs (AMD EPYC).", "Our DFT code, r²SCAN single point (18 atoms, 36 k-points): 9 s on 4 vCPUs (AMD EPYC).", "Our DFT code, HSE06 single point with band energies (18 atoms, 32 k-points, bands at 2 k-points): 99 s on 16 vCPUs (AMD EPYC).", "Our DFT code, r²SCAN single point with band energies (18 atoms, 54 k-points, bands at 4 k-points): 12 s on 4 vCPUs (AMD EPYC).", "Our DFT code, r²SCAN DFPT Γ-point phonons, permittivity and Born charges with their ground state (18 atoms, 36 k-points, further k-points of its own for the field's response): 63 s on 16 vCPUs (AMD EPYC).", "pydefect, finite-size charge corrections, 16 runs: 1 to 3 s each on 4 vCPUs, summing to 32 s.", "Its runs, timed or not, include those on the perfect crystal, and the semilocal search for the defect's structures."]}}